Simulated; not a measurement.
{"material": "amorphous SiO₂/largely crystalline HfO₂ with an oxide layer of 50% Pr and 50% Ti, at 3.6×10¹⁴ cations/cm²", "family": "thinner and thicker dipole layers between amorphous silica and largely crystalline hafnia", "design": {"dopant": "Pr", "codopant": "Ti", "share": 50, "cations": 4}, "added_cations_1e14_per_cm2": {"Pr": 1.81, "Ti": 1.81}, "method": "Learned potentials made this structure. NEP89 quenched the two films, and PET-MAD relaxed them, and then, with every mass set to 25 u, melted the middle of the stack at 5000 K, held it at 3200 K for 4.5 ps, cooled it to 1400 K in 9 ps and then to 100 K, and relaxed it. r²SCAN in our DFT code at 500 eV (PAW, Γ point, dipole correction) then relaxed it for up to 12 steps, towards 0.12 eV/Å. Atoms tagged 0 stayed where the potentials put them, and those tagged 2 moved as one body. The undoped stacks' and crystalline oxides' values were calculated beforehand in our DFT code, with the same PAW files. A threshold shift is the vacuum step of a blank, which is the same stack with a layer of HfO₂, less this stack's. The learned potential is poor for open 4f shells, so it melted La in place of Pr, and only the DFT relaxation tells the two apart. There Pr is trivalent, with its 4f electrons held in the core, so their levels are left out of the gap. The blank's layer has as many cations as this one. What HSE06 adds to the blank is taken from a blank with eight. No cell was tested for whether bonds still join the silica to the hafnia.", "check_against_measurements": "At this dose the method failed its check. With La, Al and Y, mean shifts from the blank were 0.165 V off, where predicting no shift gives 0.166, though the three came out in the measured order. From the stack with no layer, which wasn't the check's zero, they were 0.05 V off. The measured values were interpolated or scaled from other doses, and the other elements and quantities are unchecked at this one. No measured shift was compared for Pr. Measured with Ti alone, in other stacks: about +0.25 V for 1 nm of its oxide (Maeng et al., Applied Physics Letters 96, 082905, 2010).", "limits": "There is no silicon channel, gate metal or fixed charge, and the layer was put at the interface by hand. The potentials have no explicit long-range electrostatics. PET-MAD's energies favour large dipoles more than r²SCAN's do, so it probably exaggerates differences between layers. The slab's free faces can set its gap. The melt's height is fixed by an assumed volume for each oxide, which the added thickness mostly repeats.", "note": "This is one small glass. Its step scatters from glass to glass by 0.6 to 1.2 V, depending on the layer, so only the mean of many is a prediction. A state's shares are as our DFT code divides it among the atoms, and another division would give other shares.", "caution": "Some of these results are doubtful; see the notes after them.", "zero_of_the_shifts": "The blank only adds HfO₂ to HfO₂, which should shift nothing, yet its vacuum step lies 0.21 ± 0.05 V from that of the stack with no layer, for an unknown cause. So the zero of these shifts is unsure by about that much, and those from the blank were mostly more negative than the measured ones.", "threshold_shift_of_all_cells_V": {"mean": -0.266, "standard_error": 0.067, "cells": 128, "mean_from_the_stack_with_no_layer": -0.053}, "r2SCAN": {"vacuum_step_hafnia_less_silica_eV": -2.652, "slab_gap_eV": 2.531, "highest_filled_state_shares": {"O": 0.94, "Si": 0.03, "Hf": 0.0, "Pr": 0.01, "Ti": 0.01}, "lowest_empty_state_shares": {"O": 0.25, "Si": 0.0, "Hf": 0.06, "Pr": 0.0, "Ti": 0.68}, "threshold_shift_V": 0.981, "largest_force_left_eV_per_angstrom": 0.112, "dopants": {"Pr": {"effective_coordination_number": 4.87, "oxygen_bond_angstrom": 2.361, "share_of_its_oxygens_on_Si": 0.67, "share_of_its_oxygens_on_Hf": 0.25}, "Ti": {"effective_coordination_number": 4.79, "oxygen_bond_angstrom": 1.887, "share_of_its_oxygens_on_Si": 0.44, "share_of_its_oxygens_on_Hf": 0.44}}, "Si_O_Si_bridges": 41, "oxygens_on_one_Si": 14, "O_O_bonds": 0}, "structure_from_the_learned_potentials": {"cell_angstrom": [10.5, 10.5, 28.0], "elements": "O Si O O O O O O O O O O O Si Si Si O O Si Si O O O O Si Si O Si Si O Si O Si O O O O Si O Si Si O O O Si O O O O O Si O O O O O O O Si O Si O Si O O Si Si Si Si O O O Hf O O Hf Hf O O O O O O O O O O O O Hf O O O Hf O Hf O O O O O O Hf O Hf O O Hf Hf Hf O O Hf O O O Hf Hf O O O O Hf O Hf Hf O Hf O Hf O Hf O O Hf Hf O O O Hf O O O Hf O O Pr O Pr Ti O O O Ti O", "tags": "01100111000100001100110111110001100100111000001010010110000111100011001111121122222111212221111211212221112211212222112211212122112221122211121211111111111", "positions_angstrom": [[9.02, 7.674, 6.086], [8.359, 7.227, 12.054], [3.099, 9.266, 16.735], [6.569, 7.898, 8.696], [5.704, 0.952, 7.738], [1.604, 5.977, 12.882], [7.925, 5.615, 11.976], [4.745, 9.383, 14.679], [7.184, 9.766, 6.148], [5.627, 4.313, 5.52], [6.888, 3.154, 7.405], [1.223, 2.383, 12.017], [9.786, 10.264, 6.046], [10.114, 6.482, 6.424], [3.222, 9.884, 6.366], [6.782, 3.162, 5.777], [7.623, 0.919, 15.573], [3.843, 1.16, 15.894], [4.653, 4.762, 6.786], [9.652, 3.538, 6.061], [5.749, 5.944, 10.438], [0.833, 6.886, 10.498], [3.261, 10.345, 7.918], [5.659, 2.696, 9.759], [6.317, 5.291, 11.803], [2.025, 7.799, 9.79], [1.921, 9.434, 9.818], [0.306, 6.498, 13.739], [9.175, 4.836, 8.683], [6.327, 1.685, 5.286], [5.993, 0.391, 6.214], [7.356, 10.019, 10.348], [1.989, 5.988, 11.289], [0.166, 2.249, 5.919], [3.303, 5.57, 6.361], [9.806, 7.305, 12.773], [5.41, 5.811, 7.752], [2.508, 6.942, 6.778], [3.14, 7.091, 10.828], [5.399, 2.536, 11.327], [7.805, 8.744, 9.434], [2.224, 7.022, 8.371], [3.272, 8.268, 6.286], [9.987, 6.098, 8.016], [8.67, 9.215, 6.577], [1.891, 0.118, 5.745], [8.508, 7.766, 10.518], [4.352, 3.371, 7.622], [5.828, 1.062, 11.741], [10.084, 5.055, 5.614], [0.534, 0.724, 6.449], [9.79, 4.325, 10.038], [1.067, 7.062, 6.067], [0.715, 9.91, 16.702], [6.397, 3.656, 11.931], [8.748, 9.251, 8.198], [8.274, 3.358, 5.205], [9.363, 3.619, 7.644], [5.638, 2.512, 8.211], [3.89, 2.802, 11.772], [7.297, 0.383, 11.712], [2.214, 4.454, 10.761], [2.414, 2.819, 11.081], [4.597, 10.316, 5.646], [0.81, 0.624, 8.078], [6.348, 6.304, 8.952], [0.786, 0.227, 15.257], [3.545, 10.151, 15.357], [2.168, 0.381, 8.968], [7.698, 5.417, 8.947], [7.204, 7.856, 12.922], [2.529, 1.711, 9.823], [0.127, 7.85, 16.932], [8.806, 8.78, 16.936], [7.278, 8.837, 19.251], [1.99, 0.736, 22.362], [3.916, 7.42, 17.318], [1.908, 6.901, 17.651], [3.74, 7.135, 22.794], [3.739, 9.942, 22.735], [7.238, 9.944, 22.742], [7.241, 1.885, 22.793], [3.74, 4.692, 22.74], [6.869, 0.6, 18.13], [7.307, 3.405, 19.1], [0.235, 9.022, 19.003], [8.98, 4.739, 20.786], [4.531, 5.943, 16.126], [8.989, 7.46, 20.979], [8.989, 0.738, 22.365], [5.488, 9.987, 20.781], [9.232, 1.391, 17.916], [9.933, 6.295, 17.932], [5.511, 9.768, 18.686], [7.017, 5.848, 18.296], [1.99, 5.987, 22.367], [2.068, 3.796, 17.139], [5.399, 3.098, 17.368], [8.979, 9.988, 20.781], [1.649, 1.404, 18.264], [7.238, 4.694, 22.748], [5.489, 4.738, 20.786], [5.491, 0.737, 22.366], [8.989, 3.807, 16.909], [0.292, 2.572, 17.39], [3.978, 5.989, 18.774], [3.74, 1.883, 22.792], [0.241, 3.323, 21.267], [3.53, 2.249, 17.516], [5.524, 4.648, 18.712], [1.988, 4.734, 20.784], [7.532, 5.991, 15.115], [3.742, 8.572, 21.264], [1.991, 2.208, 20.975], [5.49, 7.46, 20.981], [1.987, 9.983, 20.779], [5.772, 5.145, 14.899], [2.079, 5.082, 18.674], [0.238, 9.942, 22.732], [0.241, 7.135, 22.792], [3.682, 8.668, 19.142], [0.229, 3.872, 19.078], [0.24, 8.572, 21.263], [0.715, 1.804, 15.619], [7.24, 3.328, 21.27], [8.794, 9.957, 18.525], [7.241, 7.136, 22.795], [3.741, 3.324, 21.266], [3.621, 3.567, 19.188], [7.344, 2.236, 17.095], [0.242, 1.883, 22.792], [8.989, 5.989, 22.37], [5.492, 2.21, 20.981], [7.402, 10.285, 13.229], [8.752, 5.0, 18.716], [5.491, 5.988, 22.371], [8.99, 2.212, 20.979], [0.239, 4.693, 22.738], [5.619, 8.466, 17.192], [2.098, 9.975, 18.504], [10.047, 5.11, 14.183], [1.99, 7.457, 20.977], [5.369, 5.649, 13.066], [7.24, 8.577, 21.267], [0.571, 7.336, 15.081], [6.852, 3.556, 15.382], [6.907, 8.761, 14.996], [3.968, 0.648, 18.628], [9.786, 3.498, 12.004], [8.61, 4.424, 15.148], [9.99, 10.424, 14.332], [8.902, 2.872, 14.179], [8.514, 1.447, 11.952], [8.581, 1.03, 14.017], [2.147, 10.26, 14.511]]}, "structure_after_r2SCAN": {"cell_angstrom": [10.5, 10.5, 28.0], "elements": "O Si O O O O O O O O O O O Si Si Si O O Si Si O O O O Si Si O Si Si O Si O Si O O O O Si O Si Si O O O Si O O O O O Si O O O O O O O Si O Si O Si O O Si Si Si Si O O O Hf O O Hf Hf O O O O O O O O O O O O Hf O O O Hf O Hf O O O O O O Hf O Hf O O Hf Hf Hf O O Hf O O O Hf Hf O O O O Hf O Hf Hf O Hf O Hf O Hf O O Hf Hf O O O Hf O O O Hf O O Pr O Pr Ti O O O Ti O", "tags": "01100111000100001100110111110001100100111000001010010110000111100011001111121122222111212221111211212221112211212222112211212122112221122211121211111111111", "positions_angstrom": [[9.02, 7.674, 6.086], [8.346, 7.176, 12.054], [3.147, 9.066, 16.767], [6.569, 7.898, 8.696], [5.704, 0.952, 7.738], [1.553, 5.903, 12.847], [7.927, 5.564, 11.937], [4.79, 9.209, 14.722], [7.184, 9.766, 6.148], [5.627, 4.313, 5.52], [6.888, 3.154, 7.405], [1.19, 2.428, 12.01], [9.786, 10.264, 6.046], [10.114, 6.482, 6.424], [3.222, 9.884, 6.366], [6.782, 3.162, 5.777], [7.644, 0.707, 15.567], [3.83, 0.965, 15.916], [4.653, 4.762, 6.786], [9.652, 3.538, 6.061], [5.74, 5.929, 10.435], [0.82, 6.893, 10.483], [3.261, 10.345, 7.918], [5.656, 2.641, 9.77], [6.311, 5.265, 11.792], [2.028, 7.8, 9.79], [1.924, 9.433, 9.816], [0.252, 6.366, 13.716], [9.175, 4.836, 8.683], [6.327, 1.685, 5.286], [5.993, 0.391, 6.214], [7.323, 10.016, 10.334], [1.962, 5.97, 11.256], [0.166, 2.249, 5.919], [3.303, 5.57, 6.361], [9.784, 7.256, 12.796], [5.41, 5.811, 7.752], [2.508, 6.942, 6.778], [3.124, 7.08, 10.84], [5.379, 2.503, 11.335], [7.801, 8.742, 9.428], [2.224, 7.022, 8.371], [3.272, 8.268, 6.286], [9.987, 6.098, 8.016], [8.67, 9.215, 6.577], [1.891, 0.118, 5.745], [8.486, 7.777, 10.543], [4.352, 3.371, 7.622], [5.831, 1.048, 11.806], [10.084, 5.055, 5.614], [0.534, 0.724, 6.449], [9.807, 4.342, 10.04], [1.067, 7.062, 6.067], [0.752, 9.661, 16.727], [6.391, 3.624, 11.93], [8.748, 9.251, 8.198], [8.274, 3.358, 5.205], [9.363, 3.619, 7.644], [5.638, 2.512, 8.211], [3.87, 2.778, 11.771], [7.275, 0.328, 11.722], [2.241, 4.455, 10.714], [2.392, 2.83, 11.067], [4.597, 10.316, 5.646], [0.81, 0.624, 8.078], [6.348, 6.304, 8.952], [0.81, -0.016, 15.282], [3.565, 9.949, 15.379], [2.168, 0.381, 8.968], [7.698, 5.417, 8.947], [7.187, 7.741, 12.962], [2.519, 1.708, 9.828], [0.142, 7.618, 16.975], [8.826, 8.566, 16.967], [7.298, 8.626, 19.29], [2.012, 0.518, 22.397], [3.951, 7.199, 17.322], [1.94, 6.694, 17.672], [3.761, 6.916, 22.829], [3.761, 9.723, 22.77], [7.26, 9.725, 22.777], [7.263, 1.667, 22.828], [3.762, 4.474, 22.775], [6.889, 0.356, 18.103], [7.332, 3.174, 19.141], [0.249, 8.798, 19.039], [9.002, 4.521, 20.821], [4.599, 5.727, 16.145], [9.011, 7.242, 21.013], [9.011, 0.52, 22.4], [5.51, 9.769, 20.816], [9.247, 1.168, 17.93], [9.987, 6.063, 18.014], [5.538, 9.539, 18.709], [7.061, 5.61, 18.343], [2.012, 5.768, 22.402], [2.081, 3.579, 17.18], [5.435, 2.853, 17.403], [9.001, 9.769, 20.815], [1.668, 1.17, 18.293], [7.26, 4.476, 22.783], [5.511, 4.52, 20.82], [5.513, 0.519, 22.401], [9.032, 3.596, 16.929], [0.32, 2.34, 17.414], [4.012, 5.759, 18.765], [3.762, 1.664, 22.827], [0.262, 3.105, 21.301], [3.557, 2.026, 17.556], [5.561, 4.417, 18.734], [2.009, 4.516, 20.819], [7.533, 5.802, 15.126], [3.764, 8.354, 21.298], [2.013, 1.99, 21.01], [5.512, 7.241, 21.016], [2.009, 9.765, 20.814], [5.787, 4.954, 14.86], [2.101, 4.867, 18.7], [0.26, 9.724, 22.767], [0.263, 6.916, 22.827], [3.719, 8.436, 19.171], [0.254, 3.622, 19.125], [0.262, 8.353, 21.297], [0.753, 1.56, 15.662], [7.262, 3.11, 21.304], [8.813, 9.738, 18.554], [7.263, 6.918, 22.83], [3.762, 3.105, 21.301], [3.645, 3.353, 19.223], [7.374, 2.0, 17.081], [0.264, 1.665, 22.826], [9.01, 5.77, 22.404], [5.514, 1.992, 21.015], [7.422, 10.164, 13.212], [8.789, 4.751, 18.748], [5.513, 5.769, 22.405], [9.012, 1.993, 21.013], [0.261, 4.474, 22.772], [5.655, 8.236, 17.218], [2.129, 9.75, 18.532], [9.979, 4.96, 14.08], [2.012, 7.239, 21.012], [5.374, 5.593, 13.072], [7.261, 8.359, 21.301], [0.521, 7.102, 15.12], [6.883, 3.372, 15.393], [6.958, 8.644, 15.032], [3.991, 0.427, 18.663], [9.691, 3.424, 11.986], [8.625, 4.238, 15.168], [10.003, 10.199, 14.364], [8.964, 2.683, 14.23], [8.516, 1.362, 11.976], [8.633, 0.858, 14.008], [2.166, 10.013, 14.534]]}, "notes_on_the_results": {"known_limit": "Where our DFT code holds a lanthanide's 4f shell in the core, it uses pslibrary's PAW files with an added f projector. That projector was set by agreement with VASP, so a repeat in VASP isn't wholly independent. "}, "run_times": ["melt and quench of 2 cells with the learned potential PET-MAD, 64 runs (155 atoms): 2,982 to 7,378 s each on 4 vCPUs (AMD EPYC, Intel Xeon).", "r²SCAN relaxation in our DFT code, 128 runs (155 atoms): 131 to 1,157 s each on 16 vCPUs (AMD EPYC, Intel Xeon).", "HSE06 single point in our DFT code, 4 runs (155 atoms): 582 to 663 s each on 16 vCPUs (AMD EPYC)."]}